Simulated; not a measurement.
{"formula": "Cs2AgLuCl6", "space_group": "Fm-3m", "property": "band gap", "method": {"name": "HSE06, without phonons or spin–orbit coupling, but for the values that name the coupling", "program": "dft"}, "structure": {"cell": {"a": 10.534}, "sites": [["Cs", "8c", 0.25, 0.25, 0.25], ["Ag", "4a", 0, 0, 0], ["Lu", "4b", 0.5, 0.5, 0.5], ["Cl", "24e", 0.2563, 0, 0]], "relaxed_in": "r²SCAN+rVV10", "starting_structure": "a calculated one from the Materials Project"}, "values": {"band_gap_eV": 5.24, "gap_type": "indirect", "valence_top_at": "L", "conduction_bottom_at": "Γ", "least_direct_gap_eV": 5.79, "least_direct_gap_at": "Γ", "band_gap_with_spin_orbit_eV": 5.19}, "ground_state": {"method": "r²SCAN+rVV10", "program": "dft", "energy_above_hull_meV_per_atom": 0, "band_gap_eV": 4.25, "magnetic_order": "none"}, "notes_on_the_results": {"notes": ["The gap with spin–orbit coupling is HSE06's, less the 0.05 eV that the coupling takes from the gap in r²SCAN on this structure."], "on_the_method": {"known_error": "In our tests on ten ionic halides to which it gave 4 to 6 eV, HSE06 was 1.1 to 2.6 eV narrower than the measured band gap."}}, "run_times": {"this_property": ["HSE06 single point with band energies (10 atoms, 16 k-points, bands at 2 k-points): 16 s on 16 vCPUs (Intel Xeon).", "r²SCAN single point, 2 runs (10 atoms): 6 s (3×3×3 k-mesh) and 8 s (5×5×5 k-mesh) on 4 vCPUs (Intel Xeon).", "r²SCAN single point with band energies, 3 runs (10 atoms, 3×3×3 k-mesh): from 7 s (bands at 5 k-points) to 13 s (bands at 21 k-points) on 4 vCPUs (Intel Xeon), summing to 28 s.", "r²SCAN+SOC single point with band energies (10 atoms, 3×3×3 k-mesh, with a search for the band edges over many further k-points): 6 s on 16 vCPUs (Intel Xeon).", "Together these used 8.7 vCPU-minutes.", "Of these, the runs added for a study of the band edges with spin–orbit coupling (methods run: r²SCAN, r²SCAN+SOC) used 4.4 vCPU-minutes.", "A calculation may also rest on runs that weren't added for it."]}}